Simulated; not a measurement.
{"formula": "MgO", "space_group": "Fm-3m", "property": "sound speeds, the Debye temperature, and rough estimates of the thermal conductivity", "method": {"name": "Christoffel's equation for sound, starting from the crystal as relaxed in SCAN", "program": "VASP 6.6.1", "run_in": "SCAN", "by_quantity": ["Debye temperature, longitudinal speed of sound, transverse speed of sound: SCAN, from the elastic constants"], "in_general": "The elastic constants, from strained cells in the ground state's own method, give the speeds and the Debye temperature. Cahill's model gives the conductivity of a glass, and Slack's formula a rough one for the crystal, with no scattering calculated and the anharmonicity guessed from Poisson's ratio. In our test on 51 measured crystals, with r²SCAN's elastic constants, Slack's was typically off by a factor of 2.6, either way. The ground state's own program gives the stresses. Our own scripts fit the elastic constants to them, and apply the published formulas."}, "structure": {"cell": {"a": 4.185}, "sites": [["Mg", "4a", 0, 0, 0], ["O", "4b", 0.5, 0.5, 0.5]], "relaxed_in": "SCAN", "starting_structure": "a measured one from the Crystallography Open Database"}, "values": {"longitudinal_sound_speed_of_a_polycrystal_in_km/s": 9.94, "shear_sound_speed_of_a_polycrystal_in_km/s": 6.18, "Debye_mean_of_the_sound_speeds_in_km/s": 6.79, "highest_sound_speed_in_any_direction_in_km/s": 10.3, "lowest_sound_speed_in_any_direction_in_km/s": 5.59, "acoustic_impedance_of_a_polycrystal_in_MRayl": 36.3, "Debye_temperature_from_the_elastic_constants_in_K": 967, "least_lattice_thermal_conductivity_at_300_K_by_Cahill's_model_in_W/(m_K)": 1.75, "lattice_thermal_conductivity_at_300_K_by_Slack's_formula_in_W/(m_K)": 174.9}, "notes_on_the_results": {"notes": ["Sound, from the elastic constants by VASP's SCAN: in a polycrystal 9.94 km/s lengthwise and 6.18 in shear, from a bulk modulus of 175 GPa, a shear modulus of 139 GPa and a density of 3.65 g/cm³. Its acoustic impedance is 36.3 MRayl.", "The three waves' speeds in km/s are 9.47, 6.61 and 6.61 along a. Over all directions they range from 5.59 to 10.30.", "Debye temperature: 967 K, from a mean speed of 6.79 km/s, which is over the single crystal's directions and weights the slowest waves most.", "Cahill's model gives 1.75 W/(m K) at 300 K for the conductivity that its lattice would have as a glass, which is roughly the least that it could have.", "Slack's formula gives 170 W/(m K) at 300 K, for 2 atoms in the primitive cell and a Grüneisen parameter of 1.23, which is only guessed from Poisson's ratio, 0.19. No scattering of phonons was calculated."]}, "run_times": {"this_calculation": ["The learned potential PET-OMat, finite-difference Hessian to precondition DFT's relaxation, 2 runs (2 atoms): 1 s each on 4 vCPUs (AMD EPYC).", "VASP, SCAN relaxation in a fixed cell for the elastic constants, 2 runs (2 atoms, 10×10×10 k-mesh, 1 step): 17 to 40 s each on 4 vCPUs (AMD EPYC).", "Together these used 3.9 vCPU-minutes."]}}